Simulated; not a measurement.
{"formula": "Rb3PrBi2S6", "space_group": "C2/m", "property": "electric field gradients and quadrupole couplings", "method": {"name": "r²SCAN+rVV10", "program": "our DFT code", "known_error": "In our tests on 74 crystals, 83 quadrupole couplings of various elements lay typically 10% from the measured ones, and within 25% four times in five, though small ones can be far off."}, "notes": ["The gradients are for atoms at rest. Vzz is the tensor's principal value of largest size. A coupling is the size of eQVzz/h, for the isotope's tabulated quadrupole moment Q (Stone, IAEA, INDC(NDS)-0833, 2021, and for Bi arXiv:2503.19488). A site's number counts its element's sites in the structure's order. The gradients are calculated with harder PAW data than usual, which can change the gradients at elements other than Bi by about a tenth.", "Spin–orbit coupling is left out, which can move the gradients at and beside Bi. In our tests it moved some heavy elements' by next to nothing, and Bi's in Bi₂Se₃ by over half.", "Any hyperfine field from the 4f moments of Pr is left out.", "The remaining notes are on the crystal's structure and ground state.", "Pr is calculated as trivalent, with its 4f electrons held in the core, so their moment and levels are left out. Its PAW file is pslibrary's, regenerated with an added f projector that was set by agreement with VASP.", "Without spin–orbit coupling, the gap in r²SCAN+rVV10 of a compound of Pb, Bi or Po can be far wider than the real one, as it is in PbTe and Bi₂Te₃.", "With spin–orbit coupling a gap in r²SCAN+rVV10 is usually too narrow, so it needn't be nearer the real one than the gap without.", "The ground state's values with spin–orbit coupling are our DFT code's without it, plus the changes that VASP finds in r²SCAN, since our DFT code can't add it with our PAW files that hold 4f electrons in the core."], "caution": "The crystal's structure or ground state is in some doubt; see the notes after the results.", "values": {"sites": {"Rb1": {"Vzz_1e21_V_per_m2": -5.58, "asymmetry": 0.04, "isotope": "87Rb", "quadrupole_coupling_size_MHz": 18.0, "highest_NQR_line_MHz": 9.0}, "Rb2": {"Vzz_1e21_V_per_m2": -5.49, "asymmetry": 0.04, "isotope": "87Rb", "quadrupole_coupling_size_MHz": 17.7, "highest_NQR_line_MHz": 8.87}, "Pr": {"Vzz_1e21_V_per_m2": null}, "Bi": {"Vzz_1e21_V_per_m2": -0.92, "asymmetry": 0.09, "Vzz_axis": "at 56° to its shortest bond (to S)", "isotope": "209Bi", "quadrupole_coupling_size_MHz": 9.35, "highest_NQR_line_MHz": 1.56}, "S1": {"Vzz_1e21_V_per_m2": -6.03, "asymmetry": 0.19, "isotope": "33S", "quadrupole_coupling_size_MHz": 10.1, "highest_NQR_line_MHz": 5.09}, "S2": {"Vzz_1e21_V_per_m2": -6.03, "asymmetry": 0.19, "isotope": "33S", "quadrupole_coupling_size_MHz": 10.1, "highest_NQR_line_MHz": 5.09}}}, "structure": {"cell": {"a": 7.222, "b": 12.511, "c": 8.009, "beta": 107.52}, "sites": [["Rb", "2a", 0, 0, 0], ["Rb", "4g", 0, 0.333, 0], ["Pr", "2d", 0, 0.5, 0.5], ["Bi", "4h", 0, 0.1667, 0.5], ["S", "4i", 0.2309, 0, 0.7023], ["S", "8j", 0.2357, 0.3317, 0.7023]], "relaxed_in": "r²SCAN+rVV10", "starting_structure": "a calculated one from the Alexandria database"}, "ground_state": {"method": "r²SCAN+rVV10", "program": "our DFT code", "energy_above_hull_meV_per_atom": 0, "magnetic_order_without_4f_moments": "none"}, "notes_on_the_results": {"notes": ["In 10²¹ V/m², Vzz comes out as +5.65 (asymmetry 0.01) at Pr. That isn't given as a value, since the 4f electrons are frozen as a round shell, which leaves out their own gradient.", "By Löwdin's projections, Bi's p orbital along the axis of Vzz holds 0.72 electrons, and the two across it 0.70 each on average. These counts move charge from anions to cations, so they compare only between sites with like neighbours, and to about 0.03 electron. In our tests an imbalance of under 0.2 electron followed the gradient poorly.", "The remaining notes are on the crystal's structure and ground state.", "The ground state's band edges weren't searched for again with spin–orbit coupling, so its gap with that may be too wide."]}, "run_times": {"this_property": ["Our DFT code, r²SCAN+rVV10 single point with electric field gradients (12 atoms, 108 k-points, 800 eV cutoff): 11 s on 16 vCPUs (AMD EPYC).", "Our DFT code, r²SCAN+rVV10 single point (12 atoms, 108 k-points): 18 s on 16 vCPUs (Intel Xeon).", "Together these used 7.7 vCPU-minutes."]}}